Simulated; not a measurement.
{"series": "on several surfaces: first GaEt₃ binds at X–H and loses Et as C₂H₆; and in this step N₂H₄ replaces the grafted group's Et with NHNH₂, releasing C₂H₆", "what_changes": "the surface", "about": "These values are gathered from the members' own records, and the series may have further members that aren't given here. A pair of members is compared in the methods that have both. The methods disagree on it if two put it in opposite orders, each by more than any stated margin, and it's otherwise too close to tell if one is within that margin. Signs are counted likewise. A percentage is null where the mean size is within the margin. Agreement between methods doesn't show that they're right.", "quantities": [{"quantity": "the barrier from the lowest earlier minimum on the surface to the saddle, in eV", "methods_and_checks": ["Plane-wave PAW DFT on slabs in VASP 6.6.1, with no zero-point terms. A learned potential proposed the structures, r²SCAN+rVV10 converged them, and any other method is a single point on those. This sort of step missed our check against measurements. Against 4 measured apparent activation energies, of silanes with silica's OH and of water with Al–CH₃, with zero-point terms added, r²SCAN+rVV10 was off by 0.27 eV on average (31% of their mean size), and too low in 2. On the same structures the error was 0.26 eV (30%) in HSE06-D3(BJ), 0.28 eV (33%) in rev-vdW-DF2, 0.48 eV (56%) in RPBE. Of 5 differences over 0.3 eV between those cases, r²SCAN+rVV10 had the right sign in 3, and was off by 0.45 eV (55%) on average. One reference was measured in supercritical CO₂, and one is our slope through two measured rates. No barrier of a metal precursor, or on a nitride, was checked. As a rough test of energies, one molecule's ligand exchanges in r²SCAN+rVV10 released this share of a whole cycle's measured heat, which includes the film's condensation: 72% for Al₂O₃. These checks, and any counts of repeated searches, are from calculations in our DFT code, another code. On our DFT code's structures for 81 cases, VASP's barriers and energies differed from that code's by a mean 0.016 eV in r²SCAN+rVV10 (1.4% of their mean size), by 0.009 eV or less in HSE06-D3(BJ) and RPBE (under 1%), and by 0.031 eV in rev-vdW-DF2 (3%). In the 38 quickest of 64 cases that were repeated whole, r²SCAN+rVV10's values differed by a median 0.013 eV (1%). But three of those searches ended with another path or site, and had values up to fourfold, or 1.5 eV, apart. RPBE has no dispersion term, so can put a state that dispersion binds, as it does a large adsorbed molecule, far too high. The methods' agreement is therefore also counted without it. A value “on a cluster” is a hybrid's on the slab, corrected to the named method on a cluster that is cut from it, and so isn't independent of that hybrid's."], "members": [{"member": "α-cristobalite SiO₂(101) with 4.9 single silanols per nm²", "r²SCAN+rVV10": 1.14, "HSE06-D3(BJ)": 1.27, "rev-vdW-DF2": 1.13, "RPBE": 1.3, "ωB97M-V on a cluster": 1.35}, {"member": "β-Si₃N₄(0001) with 6.0 NH₂ and 6.0 NH per nm²", "r²SCAN+rVV10": 1.71, "CCSD(T) on a cluster": 1.92, "HSE06-D3(BJ)": 1.77, "rev-vdW-DF2": 1.66, "RPBE": 1.62, "ωB97M-V on a cluster": 1.89}], "agreement": {"margin": 0.03, "all methods but RPBE and ωB97M-V on a cluster and CCSD(T) on a cluster": {"on_each_member's_sign": {"agree": 2, "disagree": 0}, "on_each_pair's_order": {"agree": 1, "disagree": 0}}, "all methods": {"on_each_member's_sign": {"agree": 2, "disagree": 0}, "on_each_pair's_order": {"agree": 1, "disagree": 0}}, "HSE06-D3(BJ) against r²SCAN+rVV10": {"on_each_member's_sign": {"agree": 2, "disagree": 0}, "on_each_pair's_order": {"agree": 1, "disagree": 0}, "mean_difference": 0.095, "mean_absolute_difference_as_percent_of_the_mean_size": 6.7, "mean_absolute_difference_in_changes_between_members_as_percent_of_their_mean_size": 12.3}, "rev-vdW-DF2 against r²SCAN+rVV10": {"on_each_member's_sign": {"agree": 2, "disagree": 0}, "on_each_pair's_order": {"agree": 1, "disagree": 0}, "mean_difference": -0.03, "mean_absolute_difference_as_percent_of_the_mean_size": 2.1, "mean_absolute_difference_in_changes_between_members_as_percent_of_their_mean_size": 7.0}, "RPBE against r²SCAN+rVV10": {"on_each_member's_sign": {"agree": 2, "disagree": 0}, "on_each_pair's_order": {"agree": 1, "disagree": 0}, "mean_difference": 0.035, "mean_absolute_difference_as_percent_of_the_mean_size": 8.8, "mean_absolute_difference_in_changes_between_members_as_percent_of_their_mean_size": 43.9}, "ωB97M-V on a cluster against r²SCAN+rVV10": {"on_each_member's_sign": {"agree": 2, "disagree": 0}, "on_each_pair's_order": {"agree": 1, "disagree": 0}, "mean_difference": 0.195, "mean_absolute_difference_as_percent_of_the_mean_size": 13.7, "mean_absolute_difference_in_changes_between_members_as_percent_of_their_mean_size": 5.3}}}, {"quantity": "the largest rise on the whole way from the reactants to the products, any desorption included, in eV", "methods_and_checks": ["Plane-wave PAW DFT on slabs in VASP 6.6.1, with no zero-point terms. A learned potential proposed the structures, r²SCAN+rVV10 converged them, and any other method is a single point on those. This sort of step missed our check against measurements. Against 4 measured apparent activation energies, of silanes with silica's OH and of water with Al–CH₃, with zero-point terms added, r²SCAN+rVV10 was off by 0.27 eV on average (31% of their mean size), and too low in 2. On the same structures the error was 0.26 eV (30%) in HSE06-D3(BJ), 0.28 eV (33%) in rev-vdW-DF2, 0.48 eV (56%) in RPBE. Of 5 differences over 0.3 eV between those cases, r²SCAN+rVV10 had the right sign in 3, and was off by 0.45 eV (55%) on average. One reference was measured in supercritical CO₂, and one is our slope through two measured rates. No barrier of a metal precursor, or on a nitride, was checked. As a rough test of energies, one molecule's ligand exchanges in r²SCAN+rVV10 released this share of a whole cycle's measured heat, which includes the film's condensation: 72% for Al₂O₃. These checks, and any counts of repeated searches, are from calculations in our DFT code, another code. On our DFT code's structures for 81 cases, VASP's barriers and energies differed from that code's by a mean 0.016 eV in r²SCAN+rVV10 (1.4% of their mean size), by 0.009 eV or less in HSE06-D3(BJ) and RPBE (under 1%), and by 0.031 eV in rev-vdW-DF2 (3%). In the 38 quickest of 64 cases that were repeated whole, r²SCAN+rVV10's values differed by a median 0.013 eV (1%). But three of those searches ended with another path or site, and had values up to fourfold, or 1.5 eV, apart. RPBE has no dispersion term, so can put a state that dispersion binds, as it does a large adsorbed molecule, far too high. The methods' agreement is therefore also counted without it. A value “on a cluster” is a hybrid's on the slab, corrected to the named method on a cluster that is cut from it, and so isn't independent of that hybrid's."], "members": [{"member": "α-cristobalite SiO₂(101) with 4.9 single silanols per nm²", "r²SCAN+rVV10": 1.14, "HSE06-D3(BJ)": 1.27, "rev-vdW-DF2": 1.13, "RPBE": 1.3, "ωB97M-V on a cluster": 1.35}, {"member": "β-Si₃N₄(0001) with 6.0 NH₂ and 6.0 NH per nm²", "r²SCAN+rVV10": 1.71, "CCSD(T) on a cluster": 1.92, "HSE06-D3(BJ)": 1.77, "rev-vdW-DF2": 1.66, "RPBE": 1.62, "ωB97M-V on a cluster": 1.89}], "agreement": {"margin": 0.03, "all methods but RPBE and ωB97M-V on a cluster and CCSD(T) on a cluster": {"on_each_member's_sign": {"agree": 2, "disagree": 0}, "on_each_pair's_order": {"agree": 1, "disagree": 0}}, "all methods": {"on_each_member's_sign": {"agree": 2, "disagree": 0}, "on_each_pair's_order": {"agree": 1, "disagree": 0}}, "HSE06-D3(BJ) against r²SCAN+rVV10": {"on_each_member's_sign": {"agree": 2, "disagree": 0}, "on_each_pair's_order": {"agree": 1, "disagree": 0}, "mean_difference": 0.095, "mean_absolute_difference_as_percent_of_the_mean_size": 6.7, "mean_absolute_difference_in_changes_between_members_as_percent_of_their_mean_size": 12.3}, "rev-vdW-DF2 against r²SCAN+rVV10": {"on_each_member's_sign": {"agree": 2, "disagree": 0}, "on_each_pair's_order": {"agree": 1, "disagree": 0}, "mean_difference": -0.03, "mean_absolute_difference_as_percent_of_the_mean_size": 2.1, "mean_absolute_difference_in_changes_between_members_as_percent_of_their_mean_size": 7.0}, "RPBE against r²SCAN+rVV10": {"on_each_member's_sign": {"agree": 2, "disagree": 0}, "on_each_pair's_order": {"agree": 1, "disagree": 0}, "mean_difference": 0.035, "mean_absolute_difference_as_percent_of_the_mean_size": 8.8, "mean_absolute_difference_in_changes_between_members_as_percent_of_their_mean_size": 43.9}, "ωB97M-V on a cluster against r²SCAN+rVV10": {"on_each_member's_sign": {"agree": 2, "disagree": 0}, "on_each_pair's_order": {"agree": 1, "disagree": 0}, "mean_difference": 0.195, "mean_absolute_difference_as_percent_of_the_mean_size": 13.7, "mean_absolute_difference_in_changes_between_members_as_percent_of_their_mean_size": 5.3}}}, {"quantity": "the saddle's energy from the gas, in eV", "methods_and_checks": ["Plane-wave PAW DFT on slabs in VASP 6.6.1, with no zero-point terms. A learned potential proposed the structures, r²SCAN+rVV10 converged them, and any other method is a single point on those. This sort of step missed our check against measurements. Against 4 measured apparent activation energies, of silanes with silica's OH and of water with Al–CH₃, with zero-point terms added, r²SCAN+rVV10 was off by 0.27 eV on average (31% of their mean size), and too low in 2. On the same structures the error was 0.26 eV (30%) in HSE06-D3(BJ), 0.28 eV (33%) in rev-vdW-DF2, 0.48 eV (56%) in RPBE. Of 5 differences over 0.3 eV between those cases, r²SCAN+rVV10 had the right sign in 3, and was off by 0.45 eV (55%) on average. One reference was measured in supercritical CO₂, and one is our slope through two measured rates. No barrier of a metal precursor, or on a nitride, was checked. As a rough test of energies, one molecule's ligand exchanges in r²SCAN+rVV10 released this share of a whole cycle's measured heat, which includes the film's condensation: 72% for Al₂O₃. These checks, and any counts of repeated searches, are from calculations in our DFT code, another code. On our DFT code's structures for 81 cases, VASP's barriers and energies differed from that code's by a mean 0.016 eV in r²SCAN+rVV10 (1.4% of their mean size), by 0.009 eV or less in HSE06-D3(BJ) and RPBE (under 1%), and by 0.031 eV in rev-vdW-DF2 (3%). In the 38 quickest of 64 cases that were repeated whole, r²SCAN+rVV10's values differed by a median 0.013 eV (1%). But three of those searches ended with another path or site, and had values up to fourfold, or 1.5 eV, apart. RPBE has no dispersion term, so can put a state that dispersion binds, as it does a large adsorbed molecule, far too high. The methods' agreement is therefore also counted without it. A value “on a cluster” is a hybrid's on the slab, corrected to the named method on a cluster that is cut from it, and so isn't independent of that hybrid's."], "members": [{"member": "α-cristobalite SiO₂(101) with 4.9 single silanols per nm²", "r²SCAN+rVV10": -0.04, "HSE06-D3(BJ)": 0.11, "rev-vdW-DF2": 0.05, "RPBE": 0.6, "ωB97M-V on a cluster": 0.24}, {"member": "β-Si₃N₄(0001) with 6.0 NH₂ and 6.0 NH per nm²", "r²SCAN+rVV10": 1.12, "CCSD(T) on a cluster": 1.37, "HSE06-D3(BJ)": 1.2, "rev-vdW-DF2": 1.1, "RPBE": 1.54, "ωB97M-V on a cluster": 1.35}], "agreement": {"margin": 0.03, "all methods but RPBE and ωB97M-V on a cluster and CCSD(T) on a cluster": {"on_each_member's_sign": {"agree": 1, "disagree": 1}, "on_each_pair's_order": {"agree": 1, "disagree": 0}}, "all methods": {"on_each_member's_sign": {"agree": 1, "disagree": 1}, "on_each_pair's_order": {"agree": 1, "disagree": 0}}, "HSE06-D3(BJ) against r²SCAN+rVV10": {"on_each_member's_sign": {"agree": 1, "disagree": 1}, "on_each_pair's_order": {"agree": 1, "disagree": 0}, "mean_difference": 0.115, "mean_absolute_difference_as_percent_of_the_mean_size": 19.8, "mean_absolute_difference_in_changes_between_members_as_percent_of_their_mean_size": 6.0}, "rev-vdW-DF2 against r²SCAN+rVV10": {"on_each_member's_sign": {"agree": 1, "disagree": 1}, "on_each_pair's_order": {"agree": 1, "disagree": 0}, "mean_difference": 0.035, "mean_absolute_difference_as_percent_of_the_mean_size": 9.5, "mean_absolute_difference_in_changes_between_members_as_percent_of_their_mean_size": 9.5}, "RPBE against r²SCAN+rVV10": {"on_each_member's_sign": {"agree": 1, "disagree": 1}, "on_each_pair's_order": {"agree": 1, "disagree": 0}, "mean_difference": 0.53, "mean_absolute_difference_as_percent_of_the_mean_size": 91.4, "mean_absolute_difference_in_changes_between_members_as_percent_of_their_mean_size": 19.0}, "ωB97M-V on a cluster against r²SCAN+rVV10": {"on_each_member's_sign": {"agree": 1, "disagree": 1}, "on_each_pair's_order": {"agree": 1, "disagree": 0}, "mean_difference": 0.255, "mean_absolute_difference_as_percent_of_the_mean_size": 44.0, "mean_absolute_difference_in_changes_between_members_as_percent_of_their_mean_size": 4.3}}}, {"quantity": "the adsorption energy, in eV", "methods_and_checks": ["Plane-wave PAW DFT on slabs in VASP 6.6.1, with no zero-point terms. A learned potential proposed the structures, r²SCAN+rVV10 converged them, and any other method is a single point on those. This sort of step missed our check against measurements. Against 4 measured apparent activation energies, of silanes with silica's OH and of water with Al–CH₃, with zero-point terms added, r²SCAN+rVV10 was off by 0.27 eV on average (31% of their mean size), and too low in 2. On the same structures the error was 0.26 eV (30%) in HSE06-D3(BJ), 0.28 eV (33%) in rev-vdW-DF2, 0.48 eV (56%) in RPBE. Of 5 differences over 0.3 eV between those cases, r²SCAN+rVV10 had the right sign in 3, and was off by 0.45 eV (55%) on average. One reference was measured in supercritical CO₂, and one is our slope through two measured rates. No barrier of a metal precursor, or on a nitride, was checked. As a rough test of energies, one molecule's ligand exchanges in r²SCAN+rVV10 released this share of a whole cycle's measured heat, which includes the film's condensation: 72% for Al₂O₃. These checks, and any counts of repeated searches, are from calculations in our DFT code, another code. On our DFT code's structures for 81 cases, VASP's barriers and energies differed from that code's by a mean 0.016 eV in r²SCAN+rVV10 (1.4% of their mean size), by 0.009 eV or less in HSE06-D3(BJ) and RPBE (under 1%), and by 0.031 eV in rev-vdW-DF2 (3%). In the 38 quickest of 64 cases that were repeated whole, r²SCAN+rVV10's values differed by a median 0.013 eV (1%). But three of those searches ended with another path or site, and had values up to fourfold, or 1.5 eV, apart. RPBE has no dispersion term, so can put a state that dispersion binds, as it does a large adsorbed molecule, far too high. The methods' agreement is therefore also counted without it. A value “on a cluster” is a hybrid's on the slab, corrected to the named method on a cluster that is cut from it, and so isn't independent of that hybrid's."], "members": [{"member": "α-cristobalite SiO₂(101) with 4.9 single silanols per nm²", "note": "In its adsorbed state a bond of the surface's own has already changed.", "r²SCAN+rVV10": -1.18, "HSE06-D3(BJ)": -1.15, "rev-vdW-DF2": -1.08, "RPBE": -0.7, "ωB97M-V on a cluster": -1.11}, {"member": "β-Si₃N₄(0001) with 6.0 NH₂ and 6.0 NH per nm²", "r²SCAN+rVV10": -0.59, "CCSD(T) on a cluster": -0.55, "HSE06-D3(BJ)": -0.57, "rev-vdW-DF2": -0.55, "RPBE": -0.07, "ωB97M-V on a cluster": -0.54}], "agreement": {"margin": 0.03, "all methods but RPBE and ωB97M-V on a cluster and CCSD(T) on a cluster": {"on_each_member's_sign": {"agree": 2, "disagree": 0}, "on_each_pair's_order": {"agree": 1, "disagree": 0}}, "all methods": {"on_each_member's_sign": {"agree": 2, "disagree": 0}, "on_each_pair's_order": {"agree": 1, "disagree": 0}}, "HSE06-D3(BJ) against r²SCAN+rVV10": {"on_each_member's_sign": {"agree": 2, "disagree": 0}, "on_each_pair's_order": {"agree": 1, "disagree": 0}, "mean_difference": 0.025, "mean_absolute_difference_as_percent_of_the_mean_size": 2.8, "mean_absolute_difference_in_changes_between_members_as_percent_of_their_mean_size": 1.7}, "rev-vdW-DF2 against r²SCAN+rVV10": {"on_each_member's_sign": {"agree": 2, "disagree": 0}, "on_each_pair's_order": {"agree": 1, "disagree": 0}, "mean_difference": 0.07, "mean_absolute_difference_as_percent_of_the_mean_size": 7.9, "mean_absolute_difference_in_changes_between_members_as_percent_of_their_mean_size": 10.2}, "RPBE against r²SCAN+rVV10": {"on_each_member's_sign": {"agree": 2, "disagree": 0}, "on_each_pair's_order": {"agree": 1, "disagree": 0}, "mean_difference": 0.5, "mean_absolute_difference_as_percent_of_the_mean_size": 56.5, "mean_absolute_difference_in_changes_between_members_as_percent_of_their_mean_size": 6.8}, "ωB97M-V on a cluster against r²SCAN+rVV10": {"on_each_member's_sign": {"agree": 2, "disagree": 0}, "on_each_pair's_order": {"agree": 1, "disagree": 0}, "mean_difference": 0.06, "mean_absolute_difference_as_percent_of_the_mean_size": 6.8, "mean_absolute_difference_in_changes_between_members_as_percent_of_their_mean_size": 3.4}}}, {"quantity": "the reaction energy, in eV", "methods_and_checks": ["Plane-wave PAW DFT on slabs in VASP 6.6.1, with no zero-point terms. A learned potential proposed the structures, r²SCAN+rVV10 converged them, and any other method is a single point on those. This sort of step missed our check against measurements. Against 4 measured apparent activation energies, of silanes with silica's OH and of water with Al–CH₃, with zero-point terms added, r²SCAN+rVV10 was off by 0.27 eV on average (31% of their mean size), and too low in 2. On the same structures the error was 0.26 eV (30%) in HSE06-D3(BJ), 0.28 eV (33%) in rev-vdW-DF2, 0.48 eV (56%) in RPBE. Of 5 differences over 0.3 eV between those cases, r²SCAN+rVV10 had the right sign in 3, and was off by 0.45 eV (55%) on average. One reference was measured in supercritical CO₂, and one is our slope through two measured rates. No barrier of a metal precursor, or on a nitride, was checked. As a rough test of energies, one molecule's ligand exchanges in r²SCAN+rVV10 released this share of a whole cycle's measured heat, which includes the film's condensation: 72% for Al₂O₃. These checks, and any counts of repeated searches, are from calculations in our DFT code, another code. On our DFT code's structures for 81 cases, VASP's barriers and energies differed from that code's by a mean 0.016 eV in r²SCAN+rVV10 (1.4% of their mean size), by 0.009 eV or less in HSE06-D3(BJ) and RPBE (under 1%), and by 0.031 eV in rev-vdW-DF2 (3%). In the 38 quickest of 64 cases that were repeated whole, r²SCAN+rVV10's values differed by a median 0.013 eV (1%). But three of those searches ended with another path or site, and had values up to fourfold, or 1.5 eV, apart. RPBE has no dispersion term, so can put a state that dispersion binds, as it does a large adsorbed molecule, far too high. The methods' agreement is therefore also counted without it. A value “on a cluster” is a hybrid's on the slab, corrected to the named method on a cluster that is cut from it, and so isn't independent of that hybrid's."], "members": [{"member": "α-cristobalite SiO₂(101) with 4.9 single silanols per nm²", "r²SCAN+rVV10": -1.02, "HSE06-D3(BJ)": -0.91, "rev-vdW-DF2": -0.96, "RPBE": -0.74}, {"member": "β-Si₃N₄(0001) with 6.0 NH₂ and 6.0 NH per nm²", "r²SCAN+rVV10": -1.1, "HSE06-D3(BJ)": -0.98, "rev-vdW-DF2": -1.04, "RPBE": -1.06}], "agreement": {"margin": 0.03, "all methods but RPBE": {"on_each_member's_sign": {"agree": 2, "disagree": 0}, "on_each_pair's_order": {"agree": 1, "disagree": 0}}, "all methods": {"on_each_member's_sign": {"agree": 2, "disagree": 0}, "on_each_pair's_order": {"agree": 1, "disagree": 0}}, "HSE06-D3(BJ) against r²SCAN+rVV10": {"on_each_member's_sign": {"agree": 2, "disagree": 0}, "on_each_pair's_order": {"agree": 1, "disagree": 0}, "mean_difference": 0.115, "mean_absolute_difference_as_percent_of_the_mean_size": 10.8, "mean_absolute_difference_in_changes_between_members_as_percent_of_their_mean_size": 12.5}, "rev-vdW-DF2 against r²SCAN+rVV10": {"on_each_member's_sign": {"agree": 2, "disagree": 0}, "on_each_pair's_order": {"agree": 1, "disagree": 0}, "mean_difference": 0.06, "mean_absolute_difference_as_percent_of_the_mean_size": 5.7, "mean_absolute_difference_in_changes_between_members_as_percent_of_their_mean_size": 0.0}, "RPBE against r²SCAN+rVV10": {"on_each_member's_sign": {"agree": 2, "disagree": 0}, "on_each_pair's_order": {"agree": 1, "disagree": 0}, "mean_difference": 0.16, "mean_absolute_difference_as_percent_of_the_mean_size": 15.1, "mean_absolute_difference_in_changes_between_members_as_percent_of_their_mean_size": 300.0}}}]}